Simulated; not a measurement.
{"material": "amorphous SiO₂/largely crystalline HfO₂ with an oxide layer of 75% Nb and 25% Dy", "family": "dipole layers between amorphous silica and largely crystalline hafnia", "design": {"dopant": "Dy", "codopant": "Nb", "share": 75}, "added_cations_1e14_per_cm2": {"Dy": 1.81, "Nb": 5.44}, "method": "Learned potentials made this structure. NEP89 quenched the two films, and PET-MAD relaxed them, and then, with every mass set to 25 u, melted the middle of the stack at 5000 K, held it at 3200 K for 4.5 ps, cooled it to 1400 K in 9 ps and then to 100 K, and relaxed it. r²SCAN in our DFT code at 500 eV (PAW, Γ point, dipole correction) then relaxed it for up to 12 steps, towards 0.12 eV/Å. Atoms tagged 0 stayed where the potentials put them, and those tagged 2 moved as one body. The undoped stacks' and crystalline oxides' values were calculated beforehand in our DFT code, with the same PAW files. A threshold shift is the vacuum step of a blank, which is the same stack with a layer of HfO₂, less this stack's. The learned potential is poor for open 4f shells, so it melted Y in place of Dy, and only the DFT relaxation tells the two apart. There Dy is trivalent, with its 4f electrons held in the core, so their levels are left out of the gap.", "check_against_measurements": "This method missed its check: for six elements, differences between mean shifts were 0.32 V off, where 0.25 was allowed and predicting no change gives 0.44. That supports a large change's direction, and not its size. The other quantities are unchecked. Measured with Dy alone, in other stacks: about −0.25 V from a 1 nm cap, of which an unknown share reached the interface (Van Elshocht et al., Journal of Vacuum Science and Technology B 27, 209, 2009). No measured shift was compared for Nb.", "limits": "There is no silicon channel, gate metal or fixed charge, and the layer was put at the interface by hand. The potentials have no explicit long-range electrostatics. PET-MAD's energies favour large dipoles more than r²SCAN's do, so it probably exaggerates differences between layers. The slab's free faces can set its gap. The melt's height is fixed by an assumed volume for each oxide, which the added thickness mostly repeats.", "note": "This is one small glass. Its step scatters from glass to glass by 0.6 to 1.2 V, depending on the layer, so only the mean of many is a prediction. A state's shares are as our DFT code divides it among the atoms, and another division would give other shares.", "caution": "Some of these results are doubtful; see the notes after them.", "zero_of_the_shifts": "The blank only adds HfO₂ to HfO₂, which should shift nothing, yet its vacuum step lies 0.26 ± 0.05 V from that of the stack with no layer, for an unknown cause. So the zero of these shifts is unsure by about that much, and those from the blank were mostly more negative than the measured ones. This layer's mean shift is negative from the blank and positive from the stack with no layer, so the calculation doesn't show which way it moves a threshold.", "threshold_shift_of_all_cells_V": {"mean": -0.151, "standard_error": 0.07, "cells": 128, "mean_from_the_stack_with_no_layer": 0.113}, "r2SCAN": {"vacuum_step_hafnia_less_silica_eV": -3.032, "slab_gap_eV": 2.143, "highest_filled_state_shares": {"O": 0.95, "Si": 0.03, "Hf": 0.0, "Nb": 0.0, "Dy": 0.01}, "lowest_empty_state_shares": {"O": 0.32, "Si": 0.0, "Hf": 0.06, "Nb": 0.62, "Dy": 0.0}, "threshold_shift_V": 1.512, "largest_force_left_eV_per_angstrom": 0.105, "dopants": {"Dy": {"effective_coordination_number": 4.75, "oxygen_bond_angstrom": 2.253, "share_of_its_oxygens_on_Si": 0.4, "share_of_its_oxygens_on_Hf": 0.5}, "Nb": {"effective_coordination_number": 5.0, "oxygen_bond_angstrom": 1.947, "share_of_its_oxygens_on_Si": 0.3, "share_of_its_oxygens_on_Hf": 0.52}}, "Si_O_Si_bridges": 40, "oxygens_on_one_Si": 16, "O_O_bonds": 0}, "structure_from_the_learned_potentials": {"cell_angstrom": [10.5, 10.5, 30.0], "elements": "O Si O Si O O O Si O O Si Si O O Si Si O Si O Si O O O O O O Si O O Si Si O Si O O O O O O O O O Si O Si Si Si Si O O O O O O O O Si Si O O O O Si Si O O Si O O O O Si O O Hf O Hf O O O O O O O Hf Hf O Hf O O O O O O O O O O O Hf O Hf O O O Hf Hf O Hf O Hf O O O O Hf O O O O O Hf Hf Hf O Hf O Hf O O O O O Hf Hf O Hf Hf Hf O Hf O Hf O O Nb O O O Dy Nb Dy O O O O O Nb O Nb O O O O Nb O O Nb O O", "tags": "10011010111001110001011000111001110010000001100101111000100010110011111012112111111111122212211122222221211122212221212122211111222121122221112211111111111111111111111111", "positions_angstrom": [[2.362, 2.356, 12.382], [8.084, 5.656, 6.746], [2.458, 1.23, 7.943], [1.795, 0.875, 12.057], [4.02, 6.312, 10.146], [4.621, 7.228, 5.652], [2.462, 3.153, 9.956], [8.967, 0.831, 7.331], [3.513, 7.326, 12.613], [6.338, 8.212, 10.935], [2.906, 3.539, 11.446], [7.81, 8.662, 6.948], [7.625, 8.585, 8.581], [8.726, 6.564, 11.004], [2.959, 6.453, 11.397], [6.727, 9.29, 9.765], [8.011, 5.58, 8.375], [2.859, 3.557, 5.914], [8.404, 7.239, 6.42], [5.231, 6.116, 14.571], [5.014, 1.647, 7.389], [8.028, 0.382, 13.199], [8.71, 2.122, 11.414], [6.356, 9.006, 6.316], [0.539, 3.223, 8.111], [4.599, 8.04, 8.115], [5.886, 3.047, 11.125], [9.413, 4.252, 10.134], [4.007, 5.077, 14.484], [5.016, 5.669, 6.066], [3.93, 6.607, 8.541], [7.463, 10.495, 10.584], [1.197, 7.394, 9.327], [2.384, 5.001, 11.849], [9.648, 1.973, 6.382], [4.716, 5.544, 7.644], [2.916, 10.249, 12.302], [10.43, 6.488, 9.099], [6.643, 5.344, 5.982], [5.637, 10.237, 8.905], [2.336, 6.854, 8.299], [2.965, 3.714, 7.525], [6.07, 1.26, 8.536], [7.057, 4.125, 11.322], [6.65, 8.078, 12.567], [10.417, 3.417, 6.592], [4.815, 8.59, 6.586], [7.565, 1.048, 11.81], [9.85, 0.458, 8.625], [9.89, 9.68, 11.18], [6.154, 1.774, 12.108], [9.252, 4.395, 12.832], [1.621, 7.212, 10.888], [3.967, 4.629, 5.319], [7.546, 1.38, 7.889], [0.984, 8.976, 9.191], [2.842, 10.478, 16.599], [3.644, 0.997, 6.801], [3.87, 9.921, 6.37], [9.304, 4.615, 6.362], [4.498, 3.695, 11.523], [1.226, 3.705, 5.61], [9.068, 5.778, 9.652], [8.665, 3.76, 11.491], [8.76, 9.914, 6.543], [3.258, 1.998, 5.554], [0.186, 10.239, 9.831], [5.713, 9.236, 13.222], [5.882, 2.408, 9.643], [6.322, 5.466, 15.729], [0.535, 0.654, 13.07], [2.073, 2.758, 8.477], [0.091, 9.86, 19.764], [3.257, 9.1, 22.86], [7.776, 0.08, 16.494], [8.388, 0.021, 20.871], [1.505, 7.986, 23.145], [3.407, 7.65, 18.883], [4.984, 7.787, 20.924], [9.239, 1.811, 18.874], [2.79, 9.884, 19.872], [8.463, 7.701, 20.987], [5.212, 0.094, 20.452], [8.283, 5.236, 20.28], [1.525, 8.592, 18.816], [3.384, 6.458, 20.516], [7.098, 0.024, 18.616], [10.255, 0.073, 24.248], [8.504, 4.171, 24.674], [5.003, 4.17, 24.681], [1.518, 7.31, 20.845], [8.507, 1.365, 24.623], [1.507, 9.425, 24.672], [5.079, 2.559, 20.996], [1.597, 7.445, 16.647], [9.367, 10.232, 15.236], [10.254, 9.101, 22.858], [8.504, 9.423, 24.674], [5.004, 6.613, 24.624], [3.256, 5.32, 24.25], [10.252, 1.323, 22.663], [3.257, 0.07, 24.25], [1.502, 6.614, 24.617], [6.705, 2.933, 18.973], [1.501, 1.366, 24.62], [10.177, 1.133, 20.572], [8.614, 9.111, 19.419], [3.558, 2.336, 19.048], [6.755, 0.071, 24.25], [3.257, 3.851, 22.859], [8.503, 2.735, 23.148], [8.575, 2.648, 21.014], [6.751, 3.852, 22.86], [3.257, 1.324, 22.668], [5.005, 9.422, 24.677], [10.09, 6.353, 20.568], [6.75, 6.574, 22.668], [6.185, 6.657, 13.353], [6.752, 9.102, 22.858], [1.489, 1.993, 20.976], [10.254, 6.573, 22.664], [8.504, 7.986, 23.148], [6.753, 5.32, 24.252], [3.82, 9.038, 13.559], [0.1, 4.572, 19.852], [4.908, 9.151, 19.097], [8.216, 8.257, 12.981], [10.444, 8.536, 15.881], [1.508, 4.172, 24.674], [3.256, 6.574, 22.666], [5.008, 1.364, 24.626], [5.047, 5.204, 20.978], [8.506, 6.612, 24.618], [3.336, 1.125, 20.6], [6.664, 6.451, 20.437], [10.256, 3.849, 22.859], [5.005, 7.984, 23.149], [1.506, 2.735, 23.146], [10.256, 5.32, 24.247], [6.778, 7.944, 18.953], [6.896, 1.308, 20.312], [8.375, 4.444, 17.586], [5.004, 2.734, 23.15], [6.753, 1.326, 22.666], [4.754, 3.694, 17.388], [2.438, 3.146, 17.58], [0.228, 8.49, 13.874], [6.041, 5.388, 18.729], [1.26, 6.108, 14.191], [9.657, 6.461, 12.99], [6.573, 3.798, 16.988], [7.426, 7.256, 16.729], [2.716, 1.61, 16.529], [9.195, 7.075, 15.604], [4.296, 7.375, 15.182], [1.428, 9.906, 17.273], [2.946, 9.879, 15.133], [9.65, 9.88, 13.092], [2.216, 4.67, 16.503], [9.09, 3.685, 19.181], [8.974, 9.122, 17.418], [1.225, 0.791, 10.521], [3.143, 4.812, 19.335], [4.122, 10.058, 17.532], [2.523, 6.16, 15.401], [10.186, 7.496, 18.958], [0.783, 2.986, 18.092], [4.884, 3.929, 19.496], [6.661, 9.135, 16.067], [7.027, 2.175, 16.295]]}, "structure_after_r2SCAN": {"cell_angstrom": [10.5, 10.5, 30.0], "elements": "O Si O Si O O O Si O O Si Si O O Si Si O Si O Si O O O O O O Si O O Si Si O Si O O O O O O O O O Si O Si Si Si Si O O O O O O O O Si Si O O O O Si Si O O Si O O O O Si O O Hf O Hf O O O O O O O Hf Hf O Hf O O O O O O O O O O O Hf O Hf O O O Hf Hf O Hf O Hf O O O O Hf O O O O O Hf Hf Hf O Hf O Hf O O O O O Hf Hf O Hf Hf Hf O Hf O Hf O O Nb O O O Dy Nb Dy O O O O O Nb O Nb O O O O Nb O O Nb O O", "tags": "10011010111001110001011000111001110010000001100101111000100010110011111012112111111111122212211122222221211122212221212122211111222121122221112211111111111111111111111111", "positions_angstrom": [[2.321, 2.381, 12.381], [8.084, 5.656, 6.746], [2.458, 1.23, 7.943], [1.842, 0.9, 11.953], [4.048, 6.295, 10.137], [4.621, 7.228, 5.652], [2.514, 3.118, 9.947], [8.967, 0.831, 7.331], [3.581, 7.239, 12.602], [6.362, 8.09, 10.842], [2.946, 3.512, 11.428], [7.81, 8.662, 6.948], [7.625, 8.585, 8.581], [8.694, 6.474, 10.981], [2.976, 6.412, 11.357], [6.715, 9.265, 9.745], [8.011, 5.58, 8.375], [2.859, 3.557, 5.914], [8.404, 7.239, 6.42], [5.502, 5.696, 14.341], [5.014, 1.647, 7.389], [8.195, 0.305, 13.229], [8.735, 2.025, 11.362], [6.356, 9.006, 6.316], [0.539, 3.223, 8.111], [4.599, 8.04, 8.115], [5.931, 2.958, 11.179], [9.416, 4.195, 10.084], [4.203, 4.825, 14.004], [5.016, 5.669, 6.066], [3.93, 6.607, 8.541], [7.435, 10.396, 10.664], [1.196, 7.397, 9.314], [2.387, 4.973, 11.78], [9.648, 1.973, 6.382], [4.716, 5.544, 7.644], [3.103, 10.382, 12.023], [10.43, 6.488, 9.099], [6.643, 5.344, 5.982], [5.637, 10.237, 8.905], [2.336, 6.854, 8.299], [2.965, 3.714, 7.525], [6.07, 1.26, 8.536], [7.1, 4.037, 11.384], [6.802, 7.94, 12.439], [10.417, 3.417, 6.592], [4.815, 8.59, 6.586], [7.627, 0.958, 11.864], [9.85, 0.458, 8.625], [9.901, 9.673, 11.106], [6.223, 1.702, 12.187], [9.382, 4.243, 12.77], [1.649, 7.21, 10.881], [3.967, 4.629, 5.319], [7.546, 1.38, 7.889], [0.984, 8.976, 9.191], [2.994, 9.958, 16.378], [3.644, 0.997, 6.801], [3.87, 9.921, 6.37], [9.304, 4.615, 6.362], [4.534, 3.61, 11.544], [1.226, 3.705, 5.61], [9.073, 5.73, 9.622], [8.711, 3.66, 11.449], [8.76, 9.914, 6.543], [3.258, 1.998, 5.554], [0.2, 10.253, 9.788], [5.837, 9.081, 13.099], [5.91, 2.351, 9.694], [6.642, 4.835, 15.283], [0.701, 0.486, 13.019], [2.073, 2.758, 8.477], [0.309, 9.068, 19.412], [3.506, 8.291, 22.438], [8.117, -0.25, 16.273], [8.64, -0.734, 20.488], [1.754, 7.177, 22.724], [3.657, 6.878, 18.482], [5.233, 6.989, 20.51], [9.651, 1.068, 18.407], [3.06, 9.099, 19.532], [8.666, 6.941, 20.574], [5.456, -0.676, 20.06], [8.573, 4.497, 19.818], [1.747, 7.848, 18.444], [3.624, 5.668, 20.075], [7.412, -0.614, 18.276], [10.505, -0.736, 23.826], [8.753, 3.361, 24.252], [5.252, 3.361, 24.26], [1.778, 6.566, 20.445], [8.756, 0.555, 24.201], [1.756, 8.615, 24.25], [5.29, 1.772, 20.603], [1.82, 6.964, 16.492], [9.746, 9.89, 15.113], [10.504, 8.291, 22.437], [8.753, 8.613, 24.252], [5.254, 5.804, 24.203], [3.506, 4.511, 23.828], [10.501, 0.514, 22.242], [3.506, -0.74, 23.829], [1.751, 5.805, 24.195], [6.9, 2.158, 18.639], [1.75, 0.557, 24.199], [10.424, 0.343, 20.161], [8.837, 8.366, 19.011], [3.754, 1.651, 18.653], [7.004, -0.738, 23.829], [3.507, 3.041, 22.438], [8.753, 1.926, 22.726], [8.865, 1.872, 20.572], [7.0, 3.042, 22.439], [3.506, 0.514, 22.246], [5.255, 8.612, 24.256], [10.328, 5.628, 20.156], [6.999, 5.765, 22.247], [6.413, 6.506, 13.25], [7.002, 8.293, 22.436], [1.734, 1.215, 20.563], [10.504, 5.763, 22.242], [8.753, 7.176, 22.726], [7.003, 4.51, 23.83], [3.918, 9.072, 13.176], [0.442, 3.836, 19.656], [5.075, 8.396, 18.712], [8.35, 8.17, 12.888], [10.718, 8.073, 15.556], [1.757, 3.363, 24.252], [3.506, 5.764, 22.245], [5.258, 0.555, 24.205], [5.312, 4.416, 20.49], [8.756, 5.802, 24.196], [3.584, 0.378, 20.171], [6.932, 5.684, 19.95], [10.505, 3.039, 22.437], [5.254, 7.174, 22.728], [1.756, 1.925, 22.725], [10.505, 4.511, 23.826], [6.98, 7.238, 18.479], [7.128, 0.556, 19.953], [8.697, 3.706, 17.258], [5.253, 1.924, 22.729], [7.003, 0.516, 22.245], [5.043, 2.987, 16.965], [2.65, 2.689, 17.243], [0.442, 8.271, 13.575], [6.345, 4.613, 18.271], [1.5, 5.928, 14.08], [9.848, 6.302, 12.828], [6.86, 3.327, 16.564], [7.517, 7.014, 16.1], [2.864, 1.084, 16.248], [9.385, 6.692, 15.108], [4.804, 6.746, 15.406], [1.609, 9.382, 17.062], [3.046, 9.316, 14.906], [9.78, 9.731, 13.011], [2.597, 4.17, 16.101], [9.525, 2.953, 18.754], [9.168, 8.464, 17.03], [1.22, 0.832, 10.452], [3.378, 4.073, 18.842], [4.296, 9.471, 17.238], [2.852, 5.785, 15.181], [10.412, 6.754, 18.549], [0.921, 2.651, 17.628], [5.188, 3.093, 19.052], [6.932, 8.96, 15.641], [7.351, 1.696, 15.917]]}, "notes_on_the_results": {"known_limit": "Where our DFT code holds a lanthanide's 4f shell in the core, it uses pslibrary's PAW files with an added f projector. That projector was set by agreement with VASP, so a repeat in VASP isn't wholly independent. "}, "run_times": ["melt and quench of 2 cells with the learned potential PET-MAD, 64 runs (170 atoms): 2,602 to 6,623 s each on 4 vCPUs (AMD EPYC, Intel Xeon).", "r²SCAN relaxation in our DFT code, 128 runs (170 atoms): 112 to 731 s each on 16 vCPUs (AMD EPYC, Intel Xeon).", "HSE06 single point in our DFT code, 4 runs (170 atoms): 587 to 910 s each on 16 vCPUs (AMD EPYC, Intel Xeon)."]}